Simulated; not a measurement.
{"property": "XPS core-level shifts at a defect", "host": "orthorhombic Si₂N₂O", "formula": "Si2N2O", "space_group": "Cmc2_1", "defect": "a vacancy of O next to a vacancy of O", "symbol": "v_O–v_O(-2)", "charge": -2, "series": ["Core-level shifts of the host's atoms around native defects in orthorhombic Si₂N₂O"], "method": "Every value is calculated by DFT, and not measured, in the plane-wave PAW program VASP 6.6.1. The cell has 160 sites, on a lattice from r²SCAN in our DFT code, with one mean-value k-point, a cutoff of 410 eV and the PAW files N, O and Si_GW. The start is the lowest state of this charge in an earlier search of many sites, shapes and spins, in r²SCAN and HSE06. Its relaxation is in the meta-GGA r²SCAN, as a closed shell. That state's bonds, charges and core levels are used to choose at most three atoms, within 5.5 Å of the defect. On that structure, r²SCAN, the screened hybrid HSE06 and the GGA PBEsol give each one's binding energy as the difference of two total energies (ΔSCF), without and with a whole core hole. Its electron leaves the cell, the valence electrons relax, and the atoms and the other core electrons are held. The hole has no spin, and there is no spin–orbit coupling. Such an energy holds a constant of the PAW file, so only its shift is given, from a reference in the same supercell. Our own code aligns each cell with the perfect one by its far atoms' core levels, and takes out the potential of a charged defect's images, as Kumagai and Oba's point charges (Phys. Rev. B 89, 195205) in the crystal's calculated static permittivity. Bader charges are from critic2, with the smooth valence density summed in the whole density's basins, so they can differ from all-electron ones. The warm-ups start from neutral atoms' density, which in a charged cell draws a harmless warning from VASP's mixer (BRMIX).", "definitions": "A positive shift is to a higher binding energy. It's that between two peaks of one sample, with one Fermi level, in the limit of few defects. A defect that moves the Fermi level also moves all the peaks together, which isn't counted. A charged defect's own potential is counted, with no screening by free carriers or by a nearby defect of the other sign. The initial-state part is from the Kohn–Sham core level in the ground state, and the screening part is the rest, which is negative where the electrons screen the hole better than at the reference. The final state is the one that an SCF with a closed shell reached, and there are no satellites, widths or intensities. Few atoms lie beside a dilute defect, so a shift doesn't show that its peak could be seen. A small v is a vacancy.", "lab_check": "This method missed its lab check, whose mark was a mean miss of 25%. On 36 shifts of a host's atom with one or two known bonds changed, r²SCAN's mean miss was 0.63 eV, or 56% of the measured shifts' mean size (59% in HSE06 and 52% in PBEsol). Of the 34 that were measured at 0.3 eV or more, it gave 33 the right sign and 1 almost no shift, but it gave the smaller shift of Si–H in silicon the wrong sign. All are lines of O, C, Si, Ge or As, so no metal's line was checked, and none was measured at a lone defect in a bulk crystal. They are of the same bond at a surface, at an interface or in a film, where its strain, screening and charge differ. Our shift was too large in 13 of the 14 where our defect was charged (mostly O–H), and too small in 15 of the 22 where it was neutral. On 6 shifts between two forms of a guest, mostly in heavily doped or implanted samples, r²SCAN's mean miss was 2.55 eV (89%), with every sign right. Most of that miss is from two shifts in SiO₂ between forms of opposite charge, which it made about 2.5 times too large.", "known_error": "In our tests in r²SCAN, a cell about twice as large moved 35 shifts at 16 charged defects by a mean 0.02 eV (1.5% of their mean size) and at most 0.08, and 12 shifts at 6 neutral ones by a mean 0.04 eV (6%) and at most 0.15, at a deep defect in silicon. A cutoff of 600 eV with harder PAW files for the light elements moved 20 shifts by a mean 0.01 eV (0.7%). Like atoms' core levels in the perfect cells differ by up to 0.04 eV, and mostly by under 0.01, so a shift of under 0.1 eV means little. Searching 61 defects again, with three times the random moves, found a lower state at 7 of their 183 stable charges (4%).", "notes": ["Any electrons in the empty site are counted in its neighbours' Bader charges, and can be shared out unevenly among like atoms, so only their sum is reliable.", "In our tests on a few gas molecules, the frozen core of this PAW file for Si made Si 2p shifts about 10% larger than all-electron ΔSCF's in PySCF with bonds to F or Cl, and about 20% with bonds to O."], "lines": [{"line": "Si 2p", "atom": "Si4", "which": "the Si whose bonds the defect changes most, or one of several such, which is on or near a site of its own, 1.3 Å from the nearest part of the defect", "neighbours_in_r²SCAN": "3 N at 1.75 to 1.96 Å and 1 Si at 2.31 Å", "Bader_charge_in_r²SCAN_e": 1.91, "against": "the line of Si in the perfect crystal", "shift_eV": {"r²SCAN": -3.0, "HSE06": -2.96, "PBEsol": -2.79}, "agreement_between_methods": "The three methods agree on the sign. They span 0.21 eV, or 7% of their mean size.", "parts_in_r²SCAN_eV": {"initial_state": -2.02, "screening": -0.98}, "alignment_and_images_included_in_r²SCAN_eV": -1.1, "reference_sites_in_r²SCAN": [{"neighbours": "1 O at 1.63 Å and 3 N at 1.72 to 1.73 Å", "Bader_charge_e": 3.13}]}, {"line": "N 1s", "atom": "N10", "which": "of the N at and around the defect, the one with the largest initial-state shift, which is on or near a site of its own, 2.7 Å from the nearest part of the defect", "neighbours_in_r²SCAN": "3 Si at 1.70 to 1.76 Å", "Bader_charge_in_r²SCAN_e": -2.35, "against": "the line of N in the perfect crystal", "shift_eV": {"r²SCAN": -2.2, "HSE06": -2.23, "PBEsol": -2.1}, "agreement_between_methods": "The three methods agree on the sign. They span 0.13 eV, or 6% of their mean size.", "parts_in_r²SCAN_eV": {"initial_state": -1.72, "screening": -0.48}, "alignment_and_images_included_in_r²SCAN_eV": -1.08, "reference_sites_in_r²SCAN": [{"neighbours": "3 Si at 1.72 to 1.73 Å", "Bader_charge_e": -2.31}]}, {"line": "O 1s", "atom": "O17", "which": "of the O at and around the defect, the one with the largest initial-state shift, which is on or near a site of its own, 3.4 Å from the nearest part of the defect", "neighbours_in_r²SCAN": "2 Si at 1.63 Å", "Bader_charge_in_r²SCAN_e": -1.64, "against": "the line of O in the perfect crystal", "shift_eV": {"r²SCAN": -1.28, "HSE06": -1.28, "PBEsol": -1.25}, "agreement_between_methods": "The three methods agree on the sign. They span 0.03 eV, or 2% of their mean size.", "parts_in_r²SCAN_eV": {"initial_state": -1.2, "screening": -0.08}, "alignment_and_images_included_in_r²SCAN_eV": -1.03, "reference_sites_in_r²SCAN": [{"neighbours": "2 Si at 1.63 Å", "Bader_charge_e": -1.64}]}], "structure_in_r²SCAN": {"shape": "A 2-fold site of O is empty. A 2-fold site of O is empty. The two empty sites are 3.36 Å apart. Of the host's other atoms, these have drawn together: Si–Si from 3.14 to 2.33 Å and Si–Si from 3.14 to 2.31 Å.", "largest_force_eV_per_Å": 0.02, "nearest_and_most_shifted_atoms": {"columns": "atom, x, y and z (Å from the defect's middle), Bader charge (e), and initial-state shift (eV; N 1s, O 1s and Si 2p) from its own site in the perfect crystal, or for one of the defect's own atoms from its reference", "rows": ["Si1 -1.145 0.792 -1.344 +2.04 -1.90", "Si2 1.187 0.813 -1.456 +2.03 -1.76", "Si3 1.165 -0.743 0.906 +1.98 -1.83", "Si4 -1.147 -0.656 0.851 +1.91 -2.02", "N5 2.241 2.054 -0.703 -2.30 -1.05", "N6 -2.246 2.059 -0.682 -2.30 -1.15", "N7 -2.283 -2.022 1.690 -2.28 -1.58", "N8 2.328 -2.030 1.697 -2.29 -1.42", "N9 1.757 -0.711 -0.756 -2.32 -1.43", "N10 -1.791 -0.748 -0.778 -2.35 -1.72", "N11 1.867 0.666 1.751 -2.32 -1.37", "N12 -1.852 0.690 -3.113 -2.29 -1.62", "N13 -1.909 0.676 1.776 -2.32 -1.48", "N14 1.892 0.674 -3.146 -2.31 -1.46", "Si15 1.552 0.814 3.410 +3.12 -1.19", "Si16 -1.567 0.824 3.422 +3.12 -1.26", "O17 0.001 -1.229 -3.696 -1.64 -1.20"]}, "primitive_cell_Å": ["0.0000 0.0000 4.8559", "4.4423 2.7505 0.0000", "-4.4423 2.7505 0.0000"], "supercell_matrix": [[-2, 2, 1], [-2, -2, -1], [0, -2, 1]], "nearest_image_Å": 13.5}, "run_times": ["r²SCAN relaxation in VASP, with core levels and a triplet's single point (158 atoms): 891 s on 16 vCPUs (AMD EPYC).", "r²SCAN relaxation of the perfect cell in VASP, with core levels (160 atoms): 292 s on 16 vCPUs (AMD EPYC).", "r²SCAN single point in VASP, and its Bader charges in critic2, 2 runs (158 to 160 atoms): 314 to 393 s each on 16 vCPUs (AMD EPYC).", "r²SCAN single points without a core hole and with each, in VASP, from a semilocal warm-up, 4 runs (158 to 160 atoms): 330 to 1,012 s each on 16 vCPUs (AMD EPYC).", "HSE06 single point without a core hole, in VASP, from a semilocal warm-up, 2 runs (158 to 160 atoms): 734 to 838 s each on 16 vCPUs (AMD EPYC).", "HSE06 single point with a core hole, in VASP, from a semilocal warm-up, 6 runs (158 to 160 atoms): 553 to 1,129 s each on 16 vCPUs (AMD EPYC, Intel Xeon).", "PBEsol single points without a core hole and with each, in VASP, from a semilocal warm-up, 4 runs (158 to 160 atoms): 149 to 311 s each on 16 vCPUs (AMD EPYC).", "PBEsol single point without a core hole, in VASP, from a semilocal warm-up (160 atoms): 70 s on 16 vCPUs (AMD EPYC)."]}